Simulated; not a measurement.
{"formula": "C10H11N3O2", "space_group": "P-1", "property": "effective masses", "method": {"name": "r²SCAN+rVV10 without spin–orbit coupling or phonons, as the bare bands' conductivity masses, averaged over each edge's carriers at 300 K", "program": "The DFT code and BoltzTraP2 26.3.1", "known_error": "We have no test on crystals of molecules or on bands as narrow as its electrons', whose masses depend strongly on the functional, and whose real carriers often hop as small polarons."}, "notes": ["A carrier's mass is the harmonic mean over directions.", "The distance to the next band is the least at one k-point, among the states within 0.1 eV of the edge.", "A density-of-states mass gives the effective density of states at 300 K, and can lie under the conductivity mass where a band isn't parabolic.", "Values are capped at 50 mₑ. A heavier mass is only rough, and the interpolation's noise can make it far too light.", "Coordinates of k are in the reciprocal axes of the conventional cell."], "caution": "The crystal's structure or ground state is in some doubt; see the notes after the results.", "values": {"electron_mass_mₑ": 12, "electron_masses_by_direction_mₑ": {"at 7° from a": 5.7, "at 18° from c": 16, "at 6° from the normal to the ac plane": "over 50"}, "electron_density_of_states_mass_mₑ": 9.3, "effective_density_of_conduction_states_at_300_K_per_cm3": 7.1e+20, "conduction_bottom_at": "zone-boundary point k = (0, 0.5, −0.5)", "distance_to_the_next_conduction_band_eV": 0.13, "hole_mass_mₑ": 2.6, "hole_masses_by_direction_mₑ": {"at 16° from c": 1.2, "at 20° from the normal to the bc plane": 3.3, "normal to the ac plane": "over 50"}, "hole_density_of_states_mass_mₑ": 3.3, "effective_density_of_valence_states_at_300_K_per_cm3": 1.5e+20, "valence_top_at": "zone-boundary point k = (−0.5, 0.5, 0.5)", "distance_to_the_next_valence_band_eV": 0.05}, "structure": {"cell": {"a": 4.167, "b": 11.225, "c": 11.642, "alpha": 114.96, "beta": 99.28, "gamma": 95.86}, "sites": [["C", "2i", 0.0064, 0.1808, 0.301], ["C", "2i", 0.0481, 0.216, 0.1988], ["C", "2i", 0.205, 0.1499, 0.1055], ["C", "2i", 0.2538, 0.1867, 0.0003], ["C", "2i", 0.3146, 0.717, 0.4209], ["C", "2i", 0.393, 0.7595, 0.3277], ["C", "2i", 0.397, 0.4412, 0.7837], ["C", "2i", 0.3893, 0.5921, 0.4067], ["C", "2i", 0.4689, 0.4839, 0.6916], ["C", "2i", 0.4654, 0.3204, 0.7729], ["H", "2i", 0.0505, 0.6974, 0.7995], ["H", "2i", 0.1007, 0.0942, 0.303], ["H", "2i", 0.1089, 0.8757, 0.5255], ["H", "2i", 0.1317, 0.1061, 0.9042], ["H", "2i", 0.1578, 0.2771, 0.0116], ["H", "2i", 0.3071, 0.065, 0.1071], ["H", "2i", 0.284, 0.5015, 0.8609], ["H", "2i", 0.3265, 0.5579, 0.4755], ["H", "2i", 0.4144, 0.5784, 0.6973], ["H", "2i", 0.4109, 0.2825, 0.8403], ["H", "2i", 0.5165, 0.2029, -0.0011], ["O", "2i", 0.176, 0.9503, 0.4109], ["O", "2i", 0.4362, 0.9217, 0.2568], ["N", "2i", 0.1401, 0.7474, 0.6113], ["N", "2i", 0.176, 0.7889, 0.5198], ["N", "2i", 0.333, 0.8831, 0.3316]], "relaxed_in": "r²SCAN+rVV10", "starting_structure": "a measured one from the Crystallography Open Database"}, "ground_state": {"method": "r²SCAN+rVV10", "program": "dft", "energy_above_hull_meV_per_atom": 362, "magnetic_order": "none"}, "notes_on_the_results": {"notes": ["Electrons, whose edge lies at the zone-boundary point k = (0, 0.5, −0.5): 5.65 mₑ at 7° from a, 16.4 at 18° from c and 83 at 6° from the normal to the ac plane, with a harmonic mean of 12.0. Their density-of-states mass, with all bands and valleys, is 9.27 mₑ. At the edge's own wavevector, the next band lies 0.26 eV higher. Among the states within 0.1 eV of the edge, that vertical distance falls to about 0.13 eV.", "Holes, whose edge lies at the zone-boundary point k = (−0.5, 0.5, 0.5): 1.18 mₑ at 16° from c, 3.33 at 20° from the normal to the bc plane and 88 normal to the ac plane, with a harmonic mean of 2.59. Their density-of-states mass, with all bands and valleys, is 3.35 mₑ. At the edge's own wavevector, the next band lies 0.12 eV lower. Among the states within 0.1 eV of the edge, that vertical distance falls to about 0.05 eV.", "The remaining notes are on the crystal's structure and ground state.", "Its volume ends 9% smaller than in the measured structure from which it began. The calculation leaves out thermal and zero-point expansion.", "In our tests on crystals of molecules, so narrow a gap in r²SCAN+rVV10 was typically 25 to 40% narrower than HSE06's, which may itself be too narrow."]}, "run_times": {"this_property": ["r²SCAN+rVV10 single point with band energies, 6 runs (52 atoms, 20 k-points): from 10 s (bands at 1 k-point) to 57 s (bands at 301 k-points) on 16 vCPUs (Intel Xeon), summing to 4.1 min.", "BoltzTraP2, band interpolation and Boltzmann transport (52 atoms, 4 bands, 460 irreducible k-points): 5 s on 4 vCPUs (AMD EPYC).", "Together these used 66 vCPU-minutes."]}}